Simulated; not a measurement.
{"material": "amorphous Zr₄₄Hf₃₇Ta₁₉ oxide", "nominal_atomic_percent": {"Hf": 11.95, "O": 67.69, "Ta": 6.14, "Zr": 14.22}, "how_its_cells_were_made": "The learned potential PET-MAD-S 1.6 cooled 6 melts of about 100 atoms (starting temperature 4000 to 4500 K) at 89 to 290 K/ps, with its pressure corrected to DFT's, to 45% of their starting temperature, and then to 300 K in a few ps. VASP, in r²SCAN+rVV10 without spin, then relaxed each glass's atoms and volume at 0 K. Springs kept the hot anions from pairing. So fast a quench leaves more disorder than a real glass has, and the composition may really crystallise or unmix.", "cell": "Number 4 of 6. One cell's values scatter about the glass's.", "atoms_in_the_cell": {"Hf": 12, "O": 67, "Ta": 6, "Zr": 14}, "structure": {"method": "A learned potential's quench, last relaxed in r²SCAN+rVV10 by our DFT code.", "cubic_cell_side_angstrom": 10.705, "positions_angstrom": {"Hf": [[5.11, 9.45, 1.3], [9.58, 5.45, 3.4], [10.46, 7.93, 6.56], [5.31, 2.97, 2.71], [5.81, 5.81, 0.79], [2.9, 1.54, 6.96], [3.35, 6.9, 9.63], [2.28, 2.21, 1.57], [6.97, 7.71, 8.71], [3.62, 7.47, 6.62], [4.89, 2.21, 9.9], [10.65, 1.17, 9.81]], "O": [[9.09, 10.64, 0.61], [7.73, 5.72, 0.56], [10.45, 8.25, 0.92], [1.68, 7.1, 6.18], [7.01, 9.82, 8.58], [6.53, 9.58, 5.3], [5.65, 4.96, 2.72], [10.13, 5.78, 7.08], [3.8, 8.15, 4.73], [0.51, 6.41, 2.36], [1.64, 6.96, 0.07], [3.97, 0.01, 6.0], [1.31, 3.41, 6.77], [6.9, 9.2, 0.46], [8.61, 4.63, 4.89], [9.81, 1.64, 6.24], [4.16, 5.94, 8.0], [7.02, 1.13, 6.27], [8.45, 7.15, 2.85], [4.13, 5.73, 5.54], [0.22, 8.14, 8.5], [8.78, 3.68, 7.87], [3.0, 6.08, 3.1], [6.29, 4.14, 6.62], [5.39, 1.95, 4.32], [8.64, 7.87, 9.95], [5.53, 0.52, 0.17], [8.29, 7.55, 6.87], [1.81, 1.11, 5.26], [9.23, 3.97, 2.13], [6.73, 1.91, 8.89], [7.33, 5.73, 8.56], [8.78, 2.35, 10.64], [4.23, 2.71, 1.06], [0.31, 2.2, 3.49], [5.43, 8.25, 7.32], [10.09, 7.22, 4.69], [2.32, 0.44, 2.57], [3.73, 5.59, 0.45], [4.86, 10.3, 3.05], [3.92, 3.06, 8.28], [3.5, 9.1, 0.1], [3.57, 3.13, 5.77], [2.87, 1.21, 10.45], [0.41, 1.38, 1.07], [6.02, 3.98, 10.45], [9.09, 0.65, 8.62], [6.69, 6.73, 4.96], [1.42, 4.0, 1.12], [5.35, 7.52, 2.05], [6.99, 1.92, 2.22], [2.17, 8.66, 2.73], [9.42, 9.56, 5.73], [5.42, 7.21, 9.99], [7.54, 9.55, 3.06], [3.08, 3.14, 3.2], [1.82, 5.56, 8.72], [1.24, 9.31, 5.06], [8.74, 1.13, 3.92], [0.44, 2.96, 9.25], [1.0, 10.06, 10.23], [4.23, 0.47, 8.41], [0.73, 4.99, 4.34], [1.55, 0.6, 8.15], [2.95, 8.52, 8.34], [9.99, 5.37, 9.77], [10.24, 9.93, 2.95]], "Ta": [[10.42, 7.22, 9.99], [8.38, 1.87, 7.34], [0.48, 4.49, 8.1], [4.51, 4.34, 6.89], [2.74, 10.26, 9.4], [2.03, 5.67, 1.5]], "Zr": [[1.48, 7.27, 4.1], [7.48, 0.36, 10.16], [0.96, 9.85, 1.62], [3.05, 10.16, 4.21], [8.07, 4.24, 9.98], [10.53, 0.32, 4.76], [5.77, 10.26, 7.02], [6.8, 0.59, 4.05], [8.57, 8.75, 1.51], [8.05, 5.44, 6.58], [1.61, 3.27, 4.63], [5.03, 6.6, 3.85], [8.03, 8.28, 4.65], [9.26, 2.04, 2.11]]}}, "density": {"method": "The volume that VASP's r²SCAN+rVV10 gave after the learned potential's quench.", "known_error": "It was 4% from the measured density (root mean square) in 45 oxide glasses and dense films.", "g_per_cm3": 7.55}, "thermal_conductivity": {"method": "Calculated by the harmonic theory of Allen and Feldman, in r²SCAN+rVV10 without spin, by our plane-wave PAW DFT code. That relaxed the cell's atoms again at its volume, to 0.003 eV/Å, and found its force constants by perturbation theory, at 500 eV and Γ. They were interpolated to 4×4×4 wavevectors, with the long-ranged forces of the Born charges. A mode's diffusivity sums its couplings to the others by the heat flux, and we gave that sum's delta function a Gaussian's standard deviation of 1.1 meV, which is four spacings of the lower half of the modes. The modes have Bose–Einstein statistics, and the structure is frozen at every temperature. Anharmonicity, the long free paths of sound waves, any electrons' heat and a film's interfaces are left out.", "known_error": "It usually reads low, and it failed its check on films. For about 55 bulk oxide glasses at room temperature, it gave a median 0.8 of the measured value, and 0.65 to 1.1 for eight in ten. About a quarter of those were measured as diffusivities, which we multiplied by our own heat capacities. For 19 oxide and nitride films the median was 0.8 too, but that range was 0.5 to 1.6, and it predicted the changes between one laboratory's films no better than assuming none. In–Zn and In–Ga–Zn oxides read 0.45 to 0.75, and no oxide of Hf or Zr could be checked. Other temperatures are nearly unchecked, and the cold values can be much lower still, as Si₃N₄'s was at 100 K.", "cautions": ["Some of these results are doubtful; see the notes after them."], "at_300_k_w_per_m_k": 0.878, "along_x_y_and_z_at_300_k_w_per_m_k": [0.892, 0.82, 0.922], "by_temperature_w_per_m_k": {"100 K": 0.425, "150 K": 0.593, "200 K": 0.72, "250 K": 0.812, "300 K": 0.878, "400 K": 0.961, "500 K": 1.01, "600 K": 1.04}, "notes_on_the_results": {"cautions": ["In this cell, some interpolated modes away from Γ are imaginary, and are left out."]}}, "dielectric_response": {"method": "Perturbation theory in r²SCAN+rVV10 by our DFT code, on a shifted 2×2×2 mesh, with the ions' part from the harmonic modes at Γ. One soft mode can dominate that part in a cell.", "known_error": "These weren't themselves checked against measurements. In 356 oxide cells both constants were a median 2% above those of a method in VASP, whose static constant erred by about 25% against measured oxides. That one was 1.6 to 1.8 times too high for five of nine films with much La or Zr, and only 0.4 to 0.6 of the four highest measured constants, those of Nb₂O₅, SrTa₂O₆, LaLuO₃ and a bismuth borate.", "electronic_dielectric_constant": 4.57, "static_dielectric_constant": 21.8, "mean_born_charges_e": {"Hf": 5.16, "O": -2.53, "Ta": 5.77, "Zr": 5.21}}, "notes_on_the_results": {"remarks": ["1 of the 6 melts showed Bragg peaks at first, and ended amorphous only when cooled again, faster."]}, "run_times": ["r²SCAN+rVV10 relaxation, perturbation theory with a field and Allen–Feldman sums in our DFT code (99 atoms): 630 s on 16 vCPUs (AMD EPYC)."]}